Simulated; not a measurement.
{"formula": "CdZn4Te4S", "space_group": "Imm2", "property": "Seebeck coefficient against doping and temperature", "of": {"carriers": "holes"}, "method": {"name": "Boltzmann equation at a constant relaxation time, on HSE06's bands with spin–orbit coupling, as our own script fitted them to its levels and r²SCAN's", "program": "The DFT code and BoltzTraP2 26.3.1", "known_error": "In our only tests with gaps over 1 eV in r²SCAN, on three oxides and TiCoSb, whose gaps reach 2.2 eV, it fell short of all 14 measured coefficients, typically by a third. Our checks add no k-points between the lines that a note describes, so a value can occasionally be off by several times what they show, above all where many bands cross near an edge, as in a supercell."}, "notes": ["Each mass is that of one parabolic band with as many holes and the same conductivity or Seebeck coefficient.", "The values without an axis are for grains of all orientations side by side.", "While one sign of carrier conducts, the coefficient depends on how the relaxation time changes with energy, and not on its length. The second set of values has scattering in proportion to the density of states, which in doped crystals missed measurements by more, nearly always falling short, and sometimes had the wrong sign.", "The highest power factor is sought among the dopings of 10¹⁷ to 10²¹ per cm³ that give the coefficient the carriers' own sign, and leave the Fermi level within 0.5 eV of the gap.", "Doping only moves the Fermi level in the static crystal's bands, which is crude at 10²¹ per cm³. Phonon drag and polarons are left out, and whether the crystal can be so doped or so heated isn't calculated.", "The remaining notes are on the crystal's structure and ground state.", "The gap in r²SCAN+rVV10 is typically 20 to 30% too narrow, by our tests.", "With spin–orbit coupling a gap in r²SCAN+rVV10 is usually too narrow, so it needn't be nearer the real one than the gap without."], "values": {"net_doping_per_cm3": [1e+18, 1e+19, 1e+20, 1e+21], "seebeck_coefficient_microvolt_per_K": {"300 K": [407, 224, 90, 26], "600 K": [525, 331, 158, 54], "900 K": [591, 395, 210, 82]}, "seebeck_coefficient_with_scattering_by_density_of_states_microvolt_per_K": {"300 K": [321, 142, 43, 5], "600 K": [439, 246, 93, 11], "900 K": [508, 312, 137, 22]}, "seebeck_coefficient_by_axis_microvolt_per_K": {"a": {"300 K": [408, 223, 84, 17], "600 K": [515, 320, 143, 43], "900 K": [573, 376, 190, 72]}, "b": {"300 K": [393, 209, 116, 35], "600 K": [566, 375, 225, 69], "900 K": [660, 464, 280, 102]}, "c": {"300 K": [410, 228, 102, 32], "600 K": [542, 348, 177, 61], "900 K": [612, 415, 230, 85]}}, "conductivity_over_relaxation_time_1e18_per_ohm_m_s": {"300 K": [0.071, 0.67, 5.1, 31], "600 K": [0.054, 0.53, 4.6, 30], "900 K": [0.046, 0.45, 4.2, 29]}, "conductivity_over_relaxation_time_by_axis_1e18_per_ohm_m_s": {"a": {"300 K": [0.15, 1.4, 11, 41], "600 K": [0.11, 1.1, 9.0, 41], "900 K": [0.087, 0.85, 7.6, 41]}, "b": {"300 K": [0.012, 0.11, 0.72, 16], "600 K": [0.0099, 0.097, 0.96, 16], "900 K": [0.011, 0.11, 1.1, 15]}, "c": {"300 K": [0.052, 0.49, 4.0, 35], "600 K": [0.043, 0.42, 3.9, 34], "900 K": [0.039, 0.39, 3.8, 33]}}, "undoped_seebeck_coefficient_microvolt_per_K": {"900 K": -594}, "undoped_seebeck_coefficient_with_scattering_by_density_of_states_microvolt_per_K": {"900 K": -992}, "undoped_seebeck_coefficient_by_axis_microvolt_per_K": {"a": {"900 K": -271}, "b": {"900 K": -960}, "c": {"900 K": -664}}, "undoped_conductivity_over_relaxation_time_1e18_per_ohm_m_s": {"900 K": 4.6e-05}, "undoped_conductivity_over_relaxation_time_by_axis_1e18_per_ohm_m_s": {"a": {"900 K": 5.3e-05}, "b": {"900 K": 3.8e-05}, "c": {"900 K": 4.6e-05}}, "undoped_carriers_of_each_sign_per_cm3": {"900 K": 210000000000000.0}, "fermi_level_below_the_valence_band_top_eV": {"300 K": [-0.05, 0.01, 0.12, 0.41], "600 K": [-0.18, -0.06, 0.09, 0.4], "900 K": [-0.33, -0.15, 0.05, 0.38]}, "conductivity_mass_in_electron_masses": {"300 K": [0.39, 0.42, 0.55, 0.92], "600 K": [0.52, 0.53, 0.61, 0.93], "900 K": [0.62, 0.62, 0.68, 0.96]}, "seebeck_mass_in_electron_masses": {"300 K": [0.51, 0.54, 0.69, 0.86], "600 K": [0.64, 0.65, 0.71, 0.91], "900 K": [0.71, 0.72, 0.75, 0.95]}, "highest_power_factor_over_relaxation_time_1e10_W_per_m_K2_s": {"300 K": 4.4, "600 K": 12, "900 K": 21}, "doping_at_that_power_factor_per_cm3": {"300 K": 6e+19, "600 K": 1e+20, "900 K": 3e+20}, "seebeck_coefficient_at_that_power_factor_microvolt_per_K": {"300 K": 118, "600 K": 139, "900 K": 136}, "gap_of_these_bands_eV": 1.8}, "structure": {"cell": {"a": 4.276, "b": 21.19, "c": 6.039}, "sites": [["Cd", "2a", 0, 0, 0], ["Zn", "4d", 0, 0.2031, 0.0543], ["Zn", "4d", 0, 0.4078, 0.0528], ["Te", "4d", 0, 0.1009, 0.3018], ["Te", "4d", 0, 0.3045, 0.3023], ["S", "2b", 0, 0.5, 0.2638]], "relaxed_in": "r²SCAN+rVV10", "starting_structure": "a calculated one, made by putting other elements into a structure from the Materials Project or the Crystallography Open Database and relaxing it with the learned potential PET-OMat"}, "ground_state": {"method": "r²SCAN+rVV10", "program": "dft", "energy_above_hull_meV_per_atom": 28, "magnetic_order": "none"}, "notes_on_the_results": {"notes": ["The bands are r²SCAN's, corrected by a fit to HSE06's own levels at 36 k-points. Near the edges the fit misses a point that is left out of it by about 1 meV, on average.", "The bands have a gap of 1.80 eV, against a gap of 1.38 eV in r²SCAN with spin–orbit coupling.", "Within 0.3 eV of their top, the valence bands have maxima at Γ (one valley) and at Γ (one valley, 0.16 eV lower).", "The sums count the calculated bands' states within 1.2 eV of the band edges, with BoltzTraP2's limit on the Fermi function's argument (fd._FD_XMAX) set to 60. For the second set, our script finds the mean squared velocity at each energy in bins of 0.005 meV, on up to eight randomly shifted k-meshes.", "BoltzTraP2 interpolated the bands from 202 k-points that symmetry leaves distinct, and misses further points near the edges by about 2 meV. The crystal's lattice planes lie up to 10.6 Å apart, so each k-point near a band edge was put on a line of 16 across the zone, at right angles to those planes. As a check, the sums were repeated with lines of half as many, and with a Fourier series that is smoother from one line to the next, each time with other random shifts. That changes the given tables of Seebeck coefficients and conductivities by 2% or less, with a coefficient's size taken as at least 86 μV/K and at most 500.", "The undoped values hang on the gap, and the coefficient above all on the assumption that electrons and holes have the same relaxation time. At 900 K they hold only for a perfect crystal, since a real one's defects can outnumber so few carriers. At 300 and 600 K so few carriers cross the gap that they aren't given."]}, "run_times": {"this_property": ["r²SCAN single point (10 atoms, 36 k-points): 5 s on 4 vCPUs (AMD EPYC 9R45).", "r²SCAN single point (10 atoms, 200 k-points): 8 s on 16 vCPUs (Intel Xeon).", "r²SCAN single point with band energies, 2 runs (10 atoms, 36 k-points): 15 s (bands at 4 k-points) and 32 s (bands at 60 k-points) on 4 vCPUs (Intel Xeon).", "r²SCAN+SOC single point with band energies, 4 runs (10 atoms, 36 k-points): from 12 s (bands at 6 k-points) to 31 s (bands at 57 k-points) on 16 vCPUs (AMD EPYC), summing to 84 s.", "Gaussian-process model of a hybrid's correction to the bands, 3 runs: 1 to 2 s each on 4 vCPUs (Intel Xeon), summing to 4 s.", "HSE06+SOC single point with band energies, 2 runs (10 atoms, 15 k-points, light settings): 2.8 min (bands at 12 k-points) and 3.7 min (bands at 18 k-points) on 16 vCPUs (AMD EPYC).", "r²SCAN+SOC single point with band energies, 2 runs (10 atoms, 36 k-points, bands at 59 k-points): 35 to 51 s each on 16 vCPUs (Intel Xeon).", "BoltzTraP2, band interpolation and Boltzmann transport, 3 runs (10 atoms, 12 bands): from 13 s (125 irreducible k-points) to 16 s (202 irreducible k-points) on 4 vCPUs (AMD EPYC), summing to 44 s.", "BoltzTraP2, band interpolation and search for valleys (10 atoms, 12 bands, 90 irreducible k-points): 4 s on 4 vCPUs (AMD EPYC).", "Together these used 2.7 vCPU-hours."]}}